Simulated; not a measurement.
{"formula": "InGaSnF6", "space_group": "P3m1", "property": "Pockels effect", "method": {"name": "r²SCAN perturbation theory for χ⁽²⁾, the Raman tensors and the Born charges, and r²SCAN+rVV10 finite displacements for the vibrations at Γ, in a clamped cell at 0 K and at low optical frequency", "program": "The DFT code, with our own scripts for combining those by Veithen, Gonze and Ghosez's formula", "known_error": "In our tests of χ⁽²⁾, from which the electrons' part follows, on 17 crystals with gaps over 1.5 eV in r²SCAN, a main entry was typically 15% from the one measured with infrared light and at worst 3 times it, in NaNO₂, and small entries were far rougher."}, "notes": ["The electrons' response keeps r²SCAN's own gap, which is about 3.3 eV on its k-mesh, though a mesh can miss the band edges. The electrons' part of r doesn't rest on the vibrations, and is given for its own best directions.", "Where a cation has a lone pair, as Pb, Bi and Sn can, r²SCAN can greatly overstate the polar distortion, as it did in PbTiO₃ and Sn₂P₂S₆.", "The values leave out spin–orbit coupling.", "The remaining notes are on the crystal's structure and ground state.", "The gap of a halide in r²SCAN+rVV10 is typically 25 to 35% too narrow, by our tests."], "structure": {"cell": {"a": 5.692, "c": 4.987}, "sites": [["In", "1a", 0, 0, 0], ["Ga", "1b", "1/3", "2/3", 0.4426], ["Sn", "1c", "2/3", "1/3", 0.5212], ["F", "3d", 0.174, 0.826, 0.6454], ["F", "3d", 0.4981, 0.5019, 0.2327]], "relaxed_in": "r²SCAN+rVV10", "starting_structure": "a calculated one from the Alexandria database"}, "values": {"largest_r_pm_per_V": null, "largest_n3r_pm_per_V": null, "largest_n3r_over_the_permittivity_along_the_field_pm_per_V": null, "largest_electrons_part_pm_per_V": 0.67, "refractive_indices_for_light_polarised": {"across c": 1.801, "along c": 1.729}}, "ground_state": {"method": "r²SCAN+rVV10", "program": "dft", "energy_above_hull_meV_per_atom": 80, "magnetic_order": "none"}, "notes_on_the_results": {"notes": ["No r is given. A polar vibration, at 24i cm⁻¹, is too near zero to tell whether the crystal would distort, since for such a vibration a real frequency under 27 cm⁻¹ can't be told from an imaginary one. That vibration's kinetic energy is 69% F and 28% Sn.", "The remaining notes are on the crystal's structure and ground state.", "The crystal's relaxation began in space group P3 with 9 atoms in the primitive cell, and ended within 0.03 Å of the higher symmetry of space group P3m1."]}, "run_times": {"this_property": ["r²SCAN DFPT Raman tensors and χ⁽²⁾ with their ground state (9 atoms, 36 k-points, 80-point k-mesh for the density and further k-points of its own for the field's response): 57 s on 16 vCPUs (Intel Xeon).", "r²SCAN+rVV10 finite-difference Γ-point phonons with their ground state (9 atoms, 80 k-points): 32 s on 16 vCPUs (Intel Xeon).", "r²SCAN DFPT permittivity and Born charges with their ground state (9 atoms, 80 k-points, further k-points of its own for the field's response): 10 s on 16 vCPUs (AMD EPYC).", "Together these used 26 vCPU-minutes."]}}